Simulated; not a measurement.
{"formula": "MgWO4", "space_group": "P2/c", "property": "an insulator's quasiparticle gap, as photoemission measures it", "method": {"name": "G₀W₀, starting from the crystal as relaxed in r²SCAN", "program": "dft", "settings": {"start": "r²SCAN"}, "as_run": ["G₀W₀ from r²SCAN, by the DFT code, on the structure that r²SCAN relaxed in the DFT code, with the screening's full dependence on frequency and without spin–orbit coupling or phonons."], "by_quantity": ["band gap, least direct gap: G₀W₀ from r²SCAN"], "in_general": "One step of many-body perturbation theory corrects a starting functional's band edges for screened exchange and correlation. Excitons, phonons and spin–orbit coupling, which usually lower absorption edges, are left out. Started from r²SCAN it averaged 0.1 eV above 24 simple solids' measured gaps, and started from HSE06 0.3, scattering by 0.2. From r²SCAN, shallow filled d levels left gaps too narrow, by 1.4 eV in CuCl and 0.5 in ZnO, probably partly because our basis is incomplete. The DFT code calculates the quasiparticle levels. Our own scripts extrapolate them in plane waves and k-points, interpolate the corrections onto the crystal's denser bands, and for heavy atoms may estimate spin–orbit coupling from its effect in r²SCAN."}, "notes": ["G₀W₀ from r²SCAN, by the DFT code, on the structure that r²SCAN relaxed in the DFT code, with the screening's full dependence on frequency and without spin–orbit coupling or phonons."], "structure": {"cell": {"a": 4.685, "b": 5.687, "c": 4.923, "beta": 90.5}, "sites": [["Mg", "2e", 0, 0.1712, 0.25], ["W", "2f", 0.5, 0.6827, 0.25], ["O", "4g", 0.243, 0.1229, 0.5995], ["O", "4g", 0.284, 0.3925, 0.0634]], "relaxed_in": "r²SCAN", "starting_structure": "a measured one from the Crystallography Open Database"}, "values": {"band_gap_by_G₀W₀_from_r²SCAN_in_eV": 5.41, "least_direct_gap_by_G₀W₀_from_r²SCAN_in_eV": 5.44, "excess_of_the_least_direct_gap_over_the_band_gap_by_G₀W₀_from_r²SCAN_in_eV": 0.03}, "notes_on_the_results": {"notes": ["Band gap by G₀W₀: 5.41 eV, indirect, from the zone-boundary point k = (0.5, 0, 0) to the zone-boundary point k = (0, 0.5, 0). The least direct gap is 5.44 eV, at the zone-boundary point k = (0, 0.5, 0). Other k-points, in another valley or along a flat band, lie so near an edge in energy that whether the gap is direct is too close to tell. Taken at face value, the valence band is about as high at a point near k = (0.26, 0, −0.27) as at the zone-boundary point k = (0.5, 0, 0). Here k is in the reciprocal axes of the conventional cell.", "In r²SCAN, G₀W₀'s two edge states lie 3.80 eV apart. With bare exact exchange in place of r²SCAN's exchange and correlation they would lie 14.2 eV apart, so screening takes back 8.8 eV. The quasiparticles' weights Z are 0.76 at the top and 0.80 at the bottom.", "Convergence: 32 k-points, with the screening and the empty bands cut off at 100 eV, give an unconverged 5.29 eV. Extrapolating the mesh, from 16 and 32 points, changes that by −0.01 eV. Extrapolating the basis, by runs with harder PAW files and cutoffs of up to 260 eV on a coarser mesh, and by a remainder that is fitted to higher cutoffs in small cells, changes it by +0.12 eV. The numerical error is about ±0.06 eV, mostly from the basis.", "Spin–orbit coupling changes r²SCAN's gap by under 0.02 eV."], "on_the_method": {"caveats": ["The numerical error is about ±0.06 eV, mostly from the basis."], "uncertainty_of_the_calculation": {"band gap": "0.06 eV"}}}, "run_times": {"this_calculation": ["G₀W₀@r²SCAN quasiparticle energies with their ground state, 6 runs (12 atoms): from 18 s (4 k-points, 346 bands, 100 eV screening cutoff) to 7.6 min (4 k-points, 1,310 bands, 260 eV screening cutoff) on 4 vCPUs (Intel Xeon), summing to 18 min.", "r²SCAN single point with band energies (12 atoms, 72 k-points, bands at 10 k-points): 11 s on 4 vCPUs (Intel Xeon).", "r²SCAN+SOC single point with band energies (12 atoms, 72 k-points, with a search for the band edges over many further k-points): 4.4 min on 16 vCPUs (Intel Xeon).", "Together these used 2.4 vCPU-hours."]}}